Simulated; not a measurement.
{"formula": "MgZrN2", "space_group": "Pnma", "property": "effective masses", "method": {"name": "r²SCAN without spin–orbit coupling or phonons, as the bare bands' conductivity masses, averaged over each edge's carriers at 300 K", "program": "The DFT code and BoltzTraP2 26.3.1", "known_error": "In our tests against HSE06 with spin–orbit coupling, r²SCAN's mean masses were 8% off for the electrons of 12 semiconductors and 13% off for the holes of nine, which were mostly too light."}, "notes": ["A carrier's mass is the harmonic mean over directions.", "The distance to the next band is the least at one k-point, among the states within 0.1 eV of the edge.", "Coordinates of k are in the reciprocal axes of the conventional cell.", "The remaining notes are on the crystal's structure and ground state.", "The gap in r²SCAN is typically 20 to 30% too narrow, by our tests."], "caution": "The crystal's structure or ground state is in some doubt; see the notes after the results.", "values": {"electron_mass_mₑ": 0.62, "electron_masses_by_direction_mₑ": {"along b": 0.35, "along a": 0.8, "along c": 1.4}, "electron_density_of_states_mass_mₑ": 1.1, "effective_density_of_conduction_states_at_300_K_per_cm3": 3e+19, "conduction_bottom_at": "near k = (0, 0, 0.24)", "distance_to_the_next_conduction_band_eV": 0.21, "hole_mass_mₑ": 0.49, "hole_masses_by_direction_mₑ": {"along b": 0.22, "along c": 1.3, "along a": 1.4}, "hole_density_of_states_mass_mₑ": 0.71, "effective_density_of_valence_states_at_300_K_per_cm3": 1.5e+19, "valence_top_at": "Γ", "distance_to_the_next_valence_band_eV": 0.54}, "structure": {"cell": {"a": 6.426, "b": 4.468, "c": 7.4}, "sites": [["Mg", "4c", 0.0786, 0.25, 0.119], ["Zr", "4c", 0.0893, 0.25, 0.6308], ["N", "4c", 0.4172, 0.25, 0.6302], ["N", "4c", 0.4194, 0.25, 0.1154]], "relaxed_in": "r²SCAN", "starting_structure": "a calculated one from the Materials Project"}, "ground_state": {"method": "r²SCAN", "program": "dft", "energy_above_hull_meV_per_atom": 41, "magnetic_order": "none"}, "notes_on_the_results": {"notes": ["The remaining notes are on the crystal's structure and ground state.", "The crystal lies 41 meV per atom above another structure of this formula, one from the Materials Project in space group I4_1/amd."]}, "run_times": {"this_property": ["r²SCAN single point with band energies, 6 runs (16 atoms, 54 k-points): from 5 s (bands at 60 k-points) to 12 s (bands at 255 k-points) on 16 vCPUs (AMD EPYC), summing to 57 s.", "r²SCAN single point with band energies (16 atoms, 54 k-points, bands at 1 k-point): 9 s on 4 vCPUs (AMD EPYC).", "BoltzTraP2, band interpolation and Boltzmann transport (16 atoms, 4 bands, 650 irreducible k-points): 19 s on 4 vCPUs (AMD EPYC).", "Together these used 17 vCPU-minutes."]}}